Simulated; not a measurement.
{"formula": "Sr2CoO4", "space_group": "Cmce", "property": "electric field gradients and quadrupole couplings", "method": {"name": "r²SCAN+U (U = 2.3 eV on Co)", "program": "dft", "known_error": "In our tests on 74 crystals, none a known magnet or with a U, 83 quadrupole couplings lay typically 10% from the measured ones, but small ones can be far off, and in four salts with nearly degenerate d orbitals Fe's Mössbauer splittings were mostly 1.6 to 3 times too large."}, "notes": ["The gradients are for atoms at rest. Vzz is the tensor's principal value of largest size. A coupling is the size of eQVzz/h, for the isotope's tabulated quadrupole moment Q (Stone, IAEA, INDC(NDS)-0833, 2021). A site's number counts its element's sites in the structure's order.", "The gradients are those of the magnetic state, whose order, uneven filling of the orbitals or slight distortion can give a site a gradient or an asymmetry that the structure's symmetry forbids. Where it makes a site's atoms differ, the largest is given. An NQR line leaves out the hyperfine field of that order, which would split it.", "The remaining notes are on the crystal's structure and ground state.", "In our tests on oxides, the gap in r²SCAN with a U missed measured ones by 0.5 eV on average, and was about as often too wide as too narrow.", "r²SCAN+U can choose the wrong magnetic order, or give one to a crystal that really has none."], "caution": "The crystal's structure or ground state is in some doubt; see the notes after the results.", "structure": {"cell": {"a": 12.538, "b": 5.415, "c": 5.415}, "sites": [["Sr", "8d", 0.3552, 0, 0], ["Co", "4a", 0, 0, 0], ["O", "8d", 0.1585, 0, 0], ["O", "8f", 0, 0.2301, 0.2301]], "relaxed_in": "r²SCAN+U (U = 2.3 eV on Co)", "starting_structure": "a calculated one from the Alexandria database"}, "values": {"sites": {"Sr": {"Vzz_1e21_V_per_m2": -1.18, "asymmetry": 0.0, "isotope": "87Sr", "quadrupole_coupling_size_MHz": 8.73, "highest_NQR_line_MHz": 1.45}, "Co": {"Vzz_1e21_V_per_m2": 9.51, "asymmetry": 0.35, "Vzz_axis": "towards a neighbouring O", "isotope": "59Co", "quadrupole_coupling_size_MHz": 96.6, "highest_NQR_line_MHz": 20.4}, "O1": {"Vzz_1e21_V_per_m2": 9.61, "asymmetry": 0.04, "isotope": "17O", "quadrupole_coupling_size_MHz": 5.95, "highest_NQR_line_MHz": 1.78}, "O2": {"Vzz_1e21_V_per_m2": 9.37, "asymmetry": 0.43, "isotope": "17O", "quadrupole_coupling_size_MHz": 5.8, "highest_NQR_line_MHz": 1.68}}}, "ground_state": {"method": "r²SCAN+U", "program": "dft", "energy_above_hull_meV_per_atom": 0, "magnetic_order": "ferromagnetic", "kind_of_order_is_decided_in_this_method": false}, "notes_on_the_results": {"notes": ["By Löwdin's projections, Co's d orbitals hold 6.94 electrons, and dxy + dx²−y² − (dxz + dyz)/2 − dz² is +0.67, with z along the axis of Vzz. These counts move charge from anions to cations, so they compare only between sites with like neighbours, and to about 0.03 electron. A positive imbalance makes Vzz more positive, but uneven p orbitals, which aren't counted, often outweigh it.", "The remaining notes are on the crystal's structure and ground state.", "The crystal's relaxation began in space group P-1 with 28 atoms in the primitive cell, and ended within 0.03 Å of the higher symmetry of space group Cmce.", "The magnetic order is undecided, since the lowest states are too close to rank with confidence.", "The electrons with a U may settle in several states, and this is the lowest that a search found in this cell."]}, "run_times": {"this_property": ["r²SCAN+U single point with electric field gradients (28 atoms, 120 k-points, spin-polarised): 95 s on 16 vCPUs (Intel Xeon).", "r²SCAN+U single point (28 atoms, 120 k-points, spin-polarised): 92 s on 16 vCPUs (Intel Xeon).", "Together these used 50 vCPU-minutes."]}}